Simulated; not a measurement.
{"formula": "LaSi2", "space_group": "I4_1/amd", "property": "relaxed structure and ground state", "method": {"name": "PBE0", "program": "dft", "in_general": "The crystal is relaxed with density functional theory in a plane-wave PAW code, using PBE0, a hybrid functional with a quarter of exact exchange, with spin. DFT starts from a learned potential's guess (PET-MAD or PET-OMat) where that lies near the starting structure, and from the starting structure too where the guess goes far. A few collinear magnetic orders are tried wherever a moment survives, and the relaxation keeps the starting symmetry unless such an order lowers it. All this is at 0 K, for perfectly ordered crystals, without zero-point energy, spin–orbit coupling, a Hubbard U or long-range dispersion forces. Here r²SCAN relaxes each crystal first and searches its magnetic orders. PBE0 then relaxes it again on a coarser k-mesh, and its energy is corrected to the usual mesh by the change that r²SCAN shows between the two. In HSE06, where we tested it, that leaves an error of about 2 meV per atom in an insulator, and up to 20 in a metal. Where both functionals give a crystal no moments and a gap of over 0.15 eV, and r²SCAN shows that the coarser mesh displaces its structure, that is corrected in the same way."}, "notes": ["PBE0 began from r²SCAN's result, and ran on a coarser k-mesh. Its energy is corrected to the usual mesh by the change that r²SCAN shows between the two, which in a metal leaves it uncertain by 5 to 20 meV per atom."], "structure": {"origin_choice": 2, "cell": {"a": 4.398, "c": 13.453}, "sites": [["La", "4a", 0, 0.75, 0.125], ["Si", "8e", 0, 0.25, 0.2884]], "relaxed_in": "PBE0", "starting_structure": "a calculated one from the Materials Project", "before_relaxation": {"space_group": "I4_1/amd", "origin_choice": 2, "cell": {"a": 4.388, "c": 13.61}, "sites": [["La", "4a", 0, 0.75, 0.125], ["Si", "8e", 0, 0.25, 0.2892]]}}, "values": {"volume_Å3_per_atom": 21.68, "density_g_per_cm3": 4.98, "formation_energy_eV_per_atom": -0.706, "band_gap_eV": 0.0, "magnetic_order": "none"}, "notes_on_the_results": {"notes": ["Relaxed LaSi₂: space group I4_1/amd, 6 atoms in the primitive cell, 21.68 Å³ per atom, 4.98 g/cm³", "Neighbours: La has 12 Si (4 at 3.11 and 8 at 3.32 Å) and 4 La at 4.02 Å. Si has 3 Si (1 at 2.33 and 2 at 2.43 Å) and 6 La (2 at 3.11 and 4 at 3.32 Å).", "Formation energy: −0.706 eV per atom, from double hcp La (space group P6_3/mmc) and Si (space group Fd-3m).", "Magnetism: no moments. No lower state with moments came from a search in r²SCAN.", "r²SCAN had relaxed the crystal to 21.86 Å³ per atom.", "Band gap (PBE0): none, so it is a metal."]}, "run_times": {"this_calculation": ["r²SCAN single point, 7 runs (6 atoms): from 5 s (64 k-points, spin-polarised) to 13 s (243 k-points, spin-polarised, light settings) on 4 vCPUs, summing to 55 s.", "r²SCAN relaxation (6 atoms, 288 k-points, 8 steps): 21 s on 4 vCPUs (Intel Xeon).", "r²SCAN relaxation (6 atoms, 800 k-points, 5 steps): 9 s on 16 vCPUs (AMD EPYC).", "PBE0 relaxation (6 atoms, 147 k-points, 5 steps): 3.8 min on 16 vCPUs (Intel Xeon).", "Together these used 68 vCPU-minutes."]}}